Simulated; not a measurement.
{"step": "HI* → H* + I*", "covered_by": "CH3*, 7 in the cell, or 6.9 a nm²", "face": "Ru(0001)", "about": "Part of a network of reactions for the thermal atomic layer deposition of Ru on itself. The slab was cut from the crystal at rev-vdW-DF2's lattice (a = 2.711, c = 4.276 Å), and is 6.4 Å thick, with its lowest 50% of atoms held. In rev-vdW-DF2's tests of this slab with Cl, CO and an adatom, a finer k-mesh than the energies' moved an energy of adsorption by up to 0.01 eV (0.5%), a wider cell (where the site was the same) by 0.01 eV (0.6%), and more held layers by 0.07 eV (3.3%), where the percentages are of those energies' mean size.", "method": "Plane-wave PAW DFT in our DFT code. rev-vdW-DF2 made the structures and vibrations, from starts that learned potentials proposed, and r²SCAN+rVV10, optB88-vdW and RPBE are single points on those structures. optB88-vdW is close kin to rev-vdW-DF2, so their agreement shows little. RPBE has no dispersion, so it binds large fragments too weakly, to the slab and to each other. A star marks what is adsorbed. Energies are electronic, with no zero-point energy unless they say so. PET-MAD ran with D3 dispersion. The slab is Ru64, with its lowest 32 atoms held, in a cell of 1.02 nm² by 22.5 Å, with a dipole correction. Its k-mesh is 2×2 shifted for structures and 3×3 shifted for energies, which are extrapolated from a Gaussian smearing of 0.2 eV. Each energy had a search for lower electronic states. rev-vdW-DF2's also tested for a magnet, and the other methods have spin only where it found one. In a bond or a structure the slab's atoms are marked (s) and the layer's (l), and z is from the slab's highest atom under the layer alone. Atoms count as bonded within 1.22 times the sum of their covalent radii plus 0.1 Å, and hollows of different stacking aren't told apart. Wavenumbers are with the slab held still, so by the reduced mass the stretch of a bond to one of its atoms is too low, by up to about half where that atom is much the lighter. The layer is held still too, so the stretch of a heavy atom's bond to one of its light atoms can be several times too low. The layer's copies are spectators, and whatever the equation names is added to them. Every structure has that same count, which stay whole on the slab but are arranged anew, and its energy is taken against the layer alone, as its own search arranged it, which needn't be the lowest way. What is added can squeeze the spectators into the rest of a small cell, which can cost more than on a wide face at this coverage. Only a metal atom that is added, bare or in a complex, may bond to spectators, and not if one of its ligands is their like. Any other bond to one counts as another species, and so as another step. Whether such a layer would form, or last at a process's temperature, isn't tested here. Each reactant and product is at its lowest found, in a cell of its own with the whole layer.", "the_layer_alone_in_rev-vdW-DF2": {"copies_by_their_bonds": {"C to 3 Ru": 4, "C to 1 Ru": 2, "C to 2 Ru": 1}}, "search": "The learned potential PET-MAD began 18 scans and 40 guesses with the bonds half made, tried tops in 112 further arrangements of the spectators, and refined the lowest. DFT tried 3 of its lowest paths, and a lower one may exist. Moves between sites, of the spectators too, are taken to be faster than the step.", "known_errors": ["Against 15 barriers of small molecules on Ru, Rh, Ir and NiAl, derived from measurements (three are those of functionals that match molecular beams, one of them RPBE), the mean absolute error was 0.41 eV (46% of the mean size) in rev-vdW-DF2, 0.50 (55%) in r²SCAN+rVV10, 0.35 (39%) in optB88-vdW and 0.16 (18%) in RPBE. On average rev-vdW-DF2 put the 7 from the gas 0.56 eV (77%) too low, the 5 splittings on the surface 0.29 eV (31%) too low and the 3 recombinations 0.28 eV (22%) too high. In rev-vdW-DF2, 29 differences between them of over 0.2 eV (0.87 on average) were 58% off, and 86% had the right sign. So rev-vdW-DF2 missed our pass mark (0.2 eV and 25%, with differences under 50% off and 85% right in sign). RPBE met it. Trends between faces are barely tested. No measured case had a halogen, a precursor or a large ligand, or was on Mo or a silicide.", "That check is of clean faces. Among spectators only two values were checked, water's binding among O on Ru and CO's barrier to burning among O on Rh (with 0.44 of a layer, against the measured 0.5), and the mean absolute error was 0.18 eV (20% of the mean size) in rev-vdW-DF2, 0.33 (37%) in r²SCAN+rVV10, 0.18 (21%) in optB88-vdW and 0.27 (30%) in RPBE. These are too few for a pass.", "A lower arrangement may exist. A fragment that is no step's reactant has seldom had such a start.", "Of 161 random states and tops on covered faces, a search twice as long from another seed found one lower by over 0.1 eV for 29 (18%), by 1.12 eV at most, and only a higher one for 25. It found one for 1 of the 2 that had none.", "In 14 random cases with no spin in the narrower cells, VASP's r²SCAN+rVV10 gave the saddles' heights over their two ends within 0.008 eV of this program's on average (1.0% of their mean size), and 0.04 eV at worst."], "outcome": "The top is a saddle that was converged on DFT's forces, with a negative curvature along its mode. DFT relaxations from its two sides gave the structures before and after it. Those could stop at 0.05 eV/Å, so either may be a shelf and no true minimum. The saddle's mode hardly changes the reacting I–H distance, so it's mainly another motion, such as a turn, a slide or an approach to the slab.", "top_above_the_reactants_eV": {"covered": {"rev-vdW-DF2": 0.24, "r²SCAN+rVV10": 0.21, "optB88-vdW": 0.16, "RPBE": 0.73, "range": "0.57 eV, 170% of their mean size (0.08 eV without RPBE)"}}, "top_above_the_free_molecule_eV": {"covered": {"rev-vdW-DF2": 0.02, "r²SCAN+rVV10": -0.04, "optB88-vdW": -0.12, "RPBE": 0.81, "range": "0.93 eV, 376% of their mean size (0.14 eV without RPBE)", "signs": "differ, but only by RPBE's"}}, "top_above_the_products_eV": {"covered": {"rev-vdW-DF2": 2.36, "r²SCAN+rVV10": 2.53, "optB88-vdW": 2.27, "RPBE": 2.22, "range": "0.31 eV, 13% of their mean size (0.26 eV without RPBE)"}}, "reaction_energy_eV": {"covered": {"rev-vdW-DF2": -2.12, "r²SCAN+rVV10": -2.31, "optB88-vdW": -2.11, "RPBE": -1.49, "range": "0.82 eV, 41% of their mean size (0.20 eV without RPBE)", "signs": "agree"}, "clean": {"rev-vdW-DF2": -2.42, "r²SCAN+rVV10": -2.64, "optB88-vdW": -2.32, "RPBE": -2.24}}, "rates": {"about": "By transition-state theory, at kT/h over the highest in free energy of the top and the two sides, with no tunnelling, diffusion or count of equivalent paths. Where two fragments meet, a constant is per site, and is to be multiplied by both coverages. The adsorbate's atoms vibrate harmonically on a rigid slab, with imaginary modes and those under 50 cm⁻¹ raised to that, which understates the entropy of what is loosely bound. They leave out the layer's own vibrations and the entropy of its arrangements.", "°C": [200, 300, 400], "forward": {"rev-vdW-DF2_zero_point_change_to_the_top_eV": -0.01, "rev-vdW-DF2_prefactor_over_the_top_at_300_°C_per_s": "2.2e+11", "log10_rate_constant_per_s": {"rev-vdW-DF2": [8.8, 9.3, 9.5], "r²SCAN+rVV10": [9.1, 9.5, 9.8], "optB88-vdW": [9.7, 10.0, 10.2], "RPBE": [3.6, 4.9, 5.9], "range": [6.1, 5.1, 4.3], "range_without_RPBE": [0.9, 0.7, 0.7]}}, "backward": {"rev-vdW-DF2_zero_point_change_to_the_top_eV": -0.03, "rev-vdW-DF2_prefactor_over_the_top_at_300_°C_per_s": "5.6e+12", "log10_rate_constant_per_s": {"rev-vdW-DF2": [-12.1, -7.8, -4.7], "r²SCAN+rVV10": [-13.9, -9.2, -5.9], "optB88-vdW": [-11.2, -7.0, -4.0], "RPBE": [-10.7, -6.5, -3.6], "range": [3.2, 2.7, 2.3], "range_without_RPBE": [2.7, 2.2, 1.9]}}, "from_the_gas": {"about": "Of an ideal gas that is trapped at every collision, and then either leaves or takes this step, on 15 sites a nm². It assumes a free way to where the path begins, which may be a ready hole in the layer, so the real chance may be orders of magnitude lower.", "collisions_per_site_and_s_at_10_Pa": [7100.0, 6500.0, 6000.0], "log10_chance_per_collision_if_the_way_in_is_free": {"rev-vdW-DF2": [-3.7, -3.5, -3.4], "r²SCAN+rVV10": [-3.1, -3.0, -3.0], "optB88-vdW": [-2.2, -2.3, -2.4], "RPBE": [-12.1, -10.5, -9.3], "range": [9.9, 8.2, 6.9], "range_without_RPBE": [1.5, 1.2, 1.0]}}}, "in_rev-vdW-DF2": {"apart": {"HI*": "it lies clear of the slab", "H*": "H to 3 Ru", "I*": "I to 3 Ru"}, "along_the_path": {"before": {"eV_against_the_top_on_the_structures_mesh": -0.15, "parting_I1–H2_Å": 1.73, "bonded": "I to 3 Ru"}, "top": {"eV_against_the_top_on_the_structures_mesh": 0.0, "parting_I1–H2_Å": 1.71, "bonded": "I to 2 Ru"}, "after": {"eV_against_the_top_on_the_structures_mesh": -1.84, "parting_I1–H2_Å": 3.29, "bonded": "I to 3 Ru; H to 3 Ru"}}, "at_the_top": {"bonds_to_the_slab_Å": {"I1–Ru(s)": [2.7, 2.73]}, "own_bonds_Å": {"I1–H2": 1.71}, "bader_charge_e": 0.12, "bader_charges_e": {"I1": 0.21, "H2": -0.09}, "work_function_eV": {"the_layer_alone": 4.08, "with_it": 4.15}, "wavenumbers_cm-1": "59 81 106 345 396 1666", "to_the_nearest_spectators_Å": ["H2–H(l) 2.53", "I1–H(l) 2.83", "I1–H(l) 2.93"], "structure_Å": "I1 0.00 0.00 2.27; H2 -1.35 0.75 3.01; Ru(s) 0.73 1.19 -0.06; Ru(s) -0.64 -1.18 -0.07; H(l) -3.64 1.63 2.37; H(l) 2.62 1.03 2.61; H(l) -0.10 -2.92 2.55"}}, "notes": ["HI* is bound differently on the clean face (I to 1 Ru), so the two faces' values are of unlike states.", "The clean face's top is no saddle."], "doubts": ["The barrier to getting through the layer from the gas has no estimate here, and may be what limits this step.", "Some of these results are doubtful; see the notes after them."], "notes_on_the_results": {"doubts": ["In rev-vdW-DF2 2 of 3 starts of HI* on the clean face didn't stay as they were. The lowest of those became H* + I*, 2.30 eV below the given state, which may be short-lived.", "On a rigid slab the saddle has no imaginary mode, so its lowest one is left out of the rates."]}, "run_times": ["a search for a fragment's layers with the learned potential PET-MAD (120 atoms): 2,572 s on 16 vCPUs (AMD EPYC).", "anneals by molecular dynamics, and relaxations with a learned potential, and not DFT (92 atoms): 92 s on one shared H100.", "relaxations with a learned potential, and not DFT (92 atoms): 1 s on one shared H100.", "rev-vdW-DF2 relaxation of a slab in our DFT code, 4 runs (92 atoms): 46 to 108 s each on 16 vCPUs (AMD EPYC).", "rev-vdW-DF2 single point on a slab in our DFT code, with a search for lower electronic states, 3 runs (92 to 94 atoms): 49 to 401 s each on 16 vCPUs (AMD EPYC, Intel Xeon).", "a search for a fragment's poses with the learned potential PET-MAD (66 atoms): 152 s on 16 vCPUs (AMD EPYC).", "a search for a step's saddles with the learned potential PET-MAD, 2 runs (66 to 94 atoms): 590 to 1,748 s each on 16 vCPUs (AMD EPYC, Intel Xeon).", "a search for a fragment's poses among spectators with the learned potential PET-MAD (94 atoms): 557 s on 16 vCPUs (Intel Xeon).", "rev-vdW-DF2 search for a saddle and its ends in our DFT code, with the learned potential PET-MAD choosing the steps (94 atoms): 2,217 s on 16 vCPUs (Intel Xeon).", "r²SCAN+rVV10 single point on a slab in our DFT code, with a search for lower electronic states, 2 runs (92 to 94 atoms): 120 to 415 s each on 16 vCPUs (AMD EPYC, Intel Xeon).", "optB88-vdW single point on a slab in our DFT code, with a search for lower electronic states, 2 runs (92 to 94 atoms): 42 to 60 s each on 16 vCPUs (AMD EPYC).", "RPBE single point on a slab in our DFT code, with a search for lower electronic states, 2 runs (92 to 94 atoms): 34 to 60 s each on 16 vCPUs (AMD EPYC, Intel Xeon).", "rev-vdW-DF2 force constants of an adsorbate by finite differences in our DFT code (94 atoms): 160 s on 16 vCPUs (AMD EPYC)."]}